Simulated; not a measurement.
{"formula": "CsZnBP2O8", "space_group": "P-1", "property": "infrared spectrum", "method": {"name": "r²SCAN, from the harmonic vibrations at Γ and the Born charges", "program": "dft", "known_error": "In our tests of r²SCAN on 200 measured infrared and Raman lines of 41 crystals, half of the frequencies were within 1.6% and nine in ten within 7%, soft ones worst, but no intensity was compared with a measurement."}, "notes": ["By symmetry, the optical modes are 39Ag, seen in Raman spectra alone; and 36Au, seen in infrared spectra alone.", "Only a few kinds of bond are examined in naming a mode's motion, so it may also stretch others.", "The lines are at their harmonic, transverse frequencies. Stability away from Γ wasn't calculated. Intensities are areas, averaged over directions and for a mole of the formula as it's written. A relative one has the largest as 100, and is null where symmetry forbids the line. Only the main shares of the kinetic energy are given.", "The remaining notes are on the crystal's structure and ground state.", "The gap in r²SCAN is typically 20 to 30% too narrow, by our tests."], "structure": {"cell": {"a": 7.53, "b": 7.903, "c": 8.032, "alpha": 117.93, "beta": 102.84, "gamma": 104.64}, "sites": [["Cs", "2i", 0.2377, 0.3494, 0.0939], ["Zn", "2i", 0.2965, 0.7077, 0.7572], ["B", "2i", 0.2028, 0.9342, 0.4336], ["P", "2i", 0.0567, 0.2279, 0.4346], ["P", "2i", 0.4601, 0.901, 0.2277], ["O", "2i", 0.0475, 0.7602, 0.4147], ["O", "2i", 0.0851, 0.8029, 0.7555], ["O", "2i", 0.1019, 0.0297, 0.3499], ["O", "2i", 0.2476, 0.426, 0.5492], ["O", "2i", 0.2979, 0.8302, 0.3011], ["O", "2i", 0.3428, 0.0917, 0.6469], ["O", "2i", 0.399, 0.7203, 0.0086], ["O", "2i", 0.4867, 0.1108, 0.2576]], "relaxed_in": "r²SCAN", "starting_structure": "a measured one from the Crystallography Open Database"}, "values": {"infrared_active_lines": 36, "strongest_line_cm-1": 1026, "its_intensity_km_per_mol": 2107, "total_intensity_km_per_mol": 9255, "highest_polar_longitudinal_frequency_cm-1": 1233, "lines": [{"frequency_cm-1": 40, "symmetry": "Ag", "relative_intensity": null, "raman_active": true, "kinetic_energy": "Cs 97%"}, {"frequency_cm-1": 48, "symmetry": "Au", "relative_intensity": 1, "raman_active": false, "kinetic_energy": "Cs 66%, O 18%"}, {"frequency_cm-1": 51, "symmetry": "Ag", "relative_intensity": null, "raman_active": true, "kinetic_energy": "Cs 87%"}, {"frequency_cm-1": 57, "symmetry": "Ag", "relative_intensity": null, "raman_active": true, "kinetic_energy": "Cs 89%"}, {"frequency_cm-1": 64, "symmetry": "Au", "relative_intensity": 1, "raman_active": false, "kinetic_energy": "Cs 66%, O 16%"}, {"frequency_cm-1": 72, "symmetry": "Au", "relative_intensity": 1, "raman_active": false, "kinetic_energy": "Cs 66%, O 17%"}, {"frequency_cm-1": 81, "symmetry": "Ag", "relative_intensity": null, "raman_active": true, "kinetic_energy": "O 71%"}, {"frequency_cm-1": 93, "symmetry": "Ag", "relative_intensity": null, "raman_active": true, "kinetic_energy": "O 74%, P 19%"}, {"frequency_cm-1": 111, "symmetry": "Ag", "relative_intensity": null, "raman_active": true, "kinetic_energy": "O 53%, Zn 43%"}, {"frequency_cm-1": 115, "symmetry": "Ag", "relative_intensity": null, "raman_active": true, "kinetic_energy": "O 58%, Zn 30%"}, {"frequency_cm-1": 120, "symmetry": "Au", "relative_intensity": 0, "raman_active": false, "kinetic_energy": "O 86%"}, {"frequency_cm-1": 129, "symmetry": "Ag", "relative_intensity": null, "raman_active": true, "kinetic_energy": "O 73%"}, {"frequency_cm-1": 132, "symmetry": "Au", "relative_intensity": 2, "raman_active": false, "kinetic_energy": "O 59%, Zn 28%"}, {"frequency_cm-1": 141, "symmetry": "Ag", "relative_intensity": null, "raman_active": true, "kinetic_energy": "Zn 64%, O 34%"}, {"frequency_cm-1": 144, "symmetry": "Au", "relative_intensity": 1, "raman_active": false, "kinetic_energy": "O 67%, Zn 26%"}, {"frequency_cm-1": 159, "symmetry": "Ag", "relative_intensity": null, "raman_active": true, "kinetic_energy": "O 59%, Zn 23%, P 18%"}, {"frequency_cm-1": 167, "symmetry": "Au", "relative_intensity": 3, "raman_active": false, "kinetic_energy": "O 54%, Zn 34%"}, {"frequency_cm-1": 172, "symmetry": "Ag", "relative_intensity": null, "raman_active": true, "kinetic_energy": "O 47%, Zn 41%"}, {"frequency_cm-1": 185, "symmetry": "Au", "relative_intensity": 2, "raman_active": false, "kinetic_energy": "Zn 43%, O 42%"}, {"frequency_cm-1": 219, "symmetry": "Ag", "relative_intensity": null, "raman_active": true, "kinetic_energy": "O 55%, P 31%"}, {"frequency_cm-1": 234, "symmetry": "Au", "relative_intensity": 2, "raman_active": false, "kinetic_energy": "O 60%, Zn 29%"}, {"frequency_cm-1": 244, "symmetry": "Ag", "relative_intensity": null, "raman_active": true, "kinetic_energy": "O 71%, P 19%"}, {"frequency_cm-1": 247, "symmetry": "Au", "relative_intensity": 2, "raman_active": false, "kinetic_energy": "O 72%, Zn 17%"}, {"frequency_cm-1": 273, "symmetry": "Ag", "relative_intensity": null, "raman_active": true, "kinetic_energy": "O 76%, P 20%"}, {"frequency_cm-1": 280, "symmetry": "Ag", "relative_intensity": null, "raman_active": true, "kinetic_energy": "O 74%, P 19%"}, {"frequency_cm-1": 296, "symmetry": "Au", "relative_intensity": 0, "raman_active": false, "kinetic_energy": "O 85%"}, {"frequency_cm-1": 324, "symmetry": "Au", "relative_intensity": 0, "raman_active": false, "kinetic_energy": "O 84%"}, {"frequency_cm-1": 331, "symmetry": "Au", "relative_intensity": 0, "raman_active": false, "kinetic_energy": "O 84%"}, {"frequency_cm-1": 346, "symmetry": "Ag", "relative_intensity": null, "raman_active": true, "kinetic_energy": "O 76%"}, {"frequency_cm-1": 363, "symmetry": "Au", "relative_intensity": 0, "raman_active": false, "kinetic_energy": "O 82%"}, {"frequency_cm-1": 375, "symmetry": "Ag", "relative_intensity": null, "raman_active": true, "kinetic_energy": "O 71%, P 16%"}, {"frequency_cm-1": 396, "symmetry": "Au", "relative_intensity": 7, "raman_active": false, "kinetic_energy": "O 87%"}, {"frequency_cm-1": 398, "symmetry": "Ag", "relative_intensity": null, "raman_active": true, "kinetic_energy": "O 90%"}, {"frequency_cm-1": 417, "symmetry": "Au", "relative_intensity": 2, "raman_active": false, "kinetic_energy": "O 88%"}, {"frequency_cm-1": 434, "symmetry": "Au", "relative_intensity": 2, "raman_active": false, "kinetic_energy": "O 90%"}, {"frequency_cm-1": 446, "symmetry": "Ag", "relative_intensity": null, "raman_active": true, "kinetic_energy": "O 73%, P 16%"}, {"frequency_cm-1": 455, "symmetry": "Ag", "relative_intensity": null, "raman_active": true, "kinetic_energy": "O 74%"}, {"frequency_cm-1": 478, "symmetry": "Ag", "relative_intensity": null, "raman_active": true, "kinetic_energy": "O 90%"}, {"frequency_cm-1": 491, "symmetry": "Au", "relative_intensity": 11, "raman_active": false, "kinetic_energy": "O 84%"}, {"frequency_cm-1": 506, "symmetry": "Ag", "relative_intensity": null, "raman_active": true, "kinetic_energy": "O 75%, P 20%"}, {"frequency_cm-1": 509, "symmetry": "Au", "relative_intensity": 8, "raman_active": false, "kinetic_energy": "O 65%, P 30%"}, {"frequency_cm-1": 527, "symmetry": "Au", "relative_intensity": 7, "raman_active": false, "kinetic_energy": "O 72%, P 22%"}, {"frequency_cm-1": 529, "symmetry": "Ag", "relative_intensity": null, "raman_active": true, "kinetic_energy": "O 78%"}, {"frequency_cm-1": 548, "symmetry": "Ag", "relative_intensity": null, "raman_active": true, "kinetic_energy": "O 73%, P 21%"}, {"frequency_cm-1": 562, "symmetry": "Au", "relative_intensity": 9, "raman_active": false, "kinetic_energy": "O 84%"}, {"frequency_cm-1": 574, "symmetry": "Ag", "relative_intensity": null, "raman_active": true, "kinetic_energy": "O 66%, P 32%"}, {"frequency_cm-1": 574, "symmetry": "Au", "relative_intensity": 1, "raman_active": false, "kinetic_energy": "O 68%, P 26%"}, {"frequency_cm-1": 594, "symmetry": "Au", "relative_intensity": 20, "raman_active": false, "kinetic_energy": "O 76%"}, {"frequency_cm-1": 596, "symmetry": "Ag", "relative_intensity": null, "raman_active": true, "kinetic_energy": "O 78%, P 20%"}, {"frequency_cm-1": 611, "symmetry": "Au", "relative_intensity": 4, "raman_active": false, "kinetic_energy": "O 70%, P 23%"}, {"frequency_cm-1": 618, "symmetry": "Ag", "relative_intensity": null, "raman_active": true, "kinetic_energy": "O 75%, P 15%"}, {"frequency_cm-1": 670, "symmetry": "Ag", "relative_intensity": null, "raman_active": true, "kinetic_energy": "O 82%, P 15%"}, {"frequency_cm-1": 700, "symmetry": "Au", "relative_intensity": 4, "raman_active": false, "kinetic_energy": "O 62%, P 38%"}, {"frequency_cm-1": 843, "symmetry": "Au", "relative_intensity": 15, "raman_active": false, "kinetic_energy": "B 55%, O 40%"}, {"frequency_cm-1": 848, "symmetry": "Ag", "relative_intensity": null, "raman_active": true, "kinetic_energy": "B 51%, O 45%"}, {"frequency_cm-1": 885, "symmetry": "Au", "relative_intensity": 13, "raman_active": false, "kinetic_energy": "O 52%, B 46%"}, {"frequency_cm-1": 926, "symmetry": "Ag", "relative_intensity": null, "raman_active": true, "kinetic_energy": "B 60%, O 38%", "motion": "stretches B–O"}, {"frequency_cm-1": 939, "symmetry": "Au", "relative_intensity": 39, "raman_active": false, "kinetic_energy": "B 67%, O 28%", "motion": "stretches B–O"}, {"frequency_cm-1": 968, "symmetry": "Ag", "relative_intensity": null, "raman_active": true, "kinetic_energy": "B 57%, O 26%, P 17%", "motion": "stretches B–O"}, {"frequency_cm-1": 969, "symmetry": "Ag", "relative_intensity": null, "raman_active": true, "kinetic_energy": "O 64%, P 21%", "motion": "stretches P–O and B–O"}, {"frequency_cm-1": 972, "symmetry": "Au", "relative_intensity": 57, "raman_active": false, "kinetic_energy": "O 61%, P 35%", "motion": "stretches P–O"}, {"frequency_cm-1": 1003, "symmetry": "Ag", "relative_intensity": null, "raman_active": true, "kinetic_energy": "O 58%, P 31%", "motion": "stretches P–O"}, {"frequency_cm-1": 1026, "symmetry": "Au", "relative_intensity": 100, "raman_active": false, "kinetic_energy": "O 65%, P 31%", "motion": "stretches P–O"}, {"frequency_cm-1": 1030, "symmetry": "Ag", "relative_intensity": null, "raman_active": true, "kinetic_energy": "O 65%, P 33%", "motion": "stretches P–O"}, {"frequency_cm-1": 1045, "symmetry": "Au", "relative_intensity": 31, "raman_active": false, "kinetic_energy": "O 68%, P 30%", "motion": "stretches P–O"}, {"frequency_cm-1": 1066, "symmetry": "Ag", "relative_intensity": null, "raman_active": true, "kinetic_energy": "O 90%", "motion": "stretches P–O"}, {"frequency_cm-1": 1094, "symmetry": "Au", "relative_intensity": 2, "raman_active": false, "kinetic_energy": "O 65%, B 23%", "motion": "stretches P–O and B–O"}, {"frequency_cm-1": 1109, "symmetry": "Ag", "relative_intensity": null, "raman_active": true, "kinetic_energy": "O 63%, P 21%, B 16%", "motion": "stretches P–O"}, {"frequency_cm-1": 1114, "symmetry": "Au", "relative_intensity": 20, "raman_active": false, "kinetic_energy": "O 63%, P 25%", "motion": "stretches P–O"}, {"frequency_cm-1": 1121, "symmetry": "Ag", "relative_intensity": null, "raman_active": true, "kinetic_energy": "O 59%, P 28%", "motion": "stretches P–O"}, {"frequency_cm-1": 1134, "symmetry": "Au", "relative_intensity": 56, "raman_active": false, "kinetic_energy": "O 55%, B 23%, P 22%", "motion": "stretches P–O and B–O"}, {"frequency_cm-1": 1135, "symmetry": "Ag", "relative_intensity": null, "raman_active": true, "kinetic_energy": "O 57%, P 40%", "motion": "stretches P–O"}, {"frequency_cm-1": 1183, "symmetry": "Au", "relative_intensity": 3, "raman_active": false, "kinetic_energy": "O 75%, P 23%", "motion": "stretches P–O"}, {"frequency_cm-1": 1186, "symmetry": "Ag", "relative_intensity": null, "raman_active": true, "kinetic_energy": "O 69%, P 31%", "motion": "stretches P–O"}, {"frequency_cm-1": 1194, "symmetry": "Au", "relative_intensity": 12, "raman_active": false, "kinetic_energy": "O 59%, P 40%", "motion": "stretches P–O"}]}, "ground_state": {"method": "r²SCAN", "program": "dft", "energy_above_hull_meV_per_atom": 0, "magnetic_order": "none"}, "notes_on_the_results": {"notes": ["The Born charges, as means over directions and each element's atoms, are 1.35 for Cs, 2.07 for Zn, 2.72 for B, 3.44 for P and −1.63 for O. A line's dipole needn't follow from the mean Born charges, since their principal values run from 2.19 to 3.14 for B and from −3.05 to −0.99 for O."]}, "run_times": {"this_property": ["r²SCAN DFPT Γ-point phonons, permittivity and Born charges with their ground state (26 atoms, 3×3×3 k-mesh, further k-points of its own for the field's response): 37 s on 16 vCPUs (AMD EPYC)."]}}